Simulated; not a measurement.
{"formula": "VRh3In2", "space_group": "P4/mmm", "property": "electric field gradients and quadrupole couplings", "method": {"name": "r²SCAN", "program": "dft", "known_error": "In our tests on 74 crystals, none a known magnet or with a U, 83 quadrupole couplings lay typically 10% from the measured ones, but small ones can be far off, and in four salts with nearly degenerate d orbitals Fe's Mössbauer splittings were mostly 1.6 to 3 times too large."}, "notes": ["The gradients are for atoms at rest. Vzz is the tensor's principal value of largest size. A coupling is the size of eQVzz/h, for the isotope's tabulated quadrupole moment Q (Stone, IAEA, INDC(NDS)-0833, 2021). A site's number counts its element's sites in the structure's order.", "Spin–orbit coupling is left out, which can move the gradients at and beside In. In our tests it moved some heavy elements' by next to nothing, and Bi's in Bi₂Se₃ by over half.", "The remaining notes are on the crystal's structure and ground state.", "r²SCAN can give a metal moments that are too large, or that the real one lacks, and can choose the wrong order."], "caution": "Some of these results are doubtful; see the notes after them.", "structure": {"cell": {"a": 2.995, "c": 10.408}, "sites": [["V", "1a", 0, 0, 0], ["Rh", "1d", 0.5, 0.5, 0.5], ["Rh", "2h", 0.5, 0.5, 0.1466], ["In", "2g", 0, 0, 0.3273]], "relaxed_in": "r²SCAN", "starting_structure": "a guess, made by putting other elements into a known structure and scaling its cell"}, "values": {"sites": {"V": {"Vzz_1e21_V_per_m2": 2.12, "asymmetry": 0.75, "isotope": "51V", "quadrupole_coupling_size_MHz": 2.67, "highest_NQR_line_MHz": 0.539}, "Rh1": {"Vzz_1e21_V_per_m2": 5.34, "asymmetry": 0.09}, "Rh2": {"Vzz_1e21_V_per_m2": -4.01, "asymmetry": 0.09}, "In": {"Vzz_1e21_V_per_m2": -5.24, "asymmetry": 0.04, "Vzz_axis": "at 45° to its shortest bond (to Rh)", "isotope": "115In", "quadrupole_coupling_size_MHz": 97.7, "highest_NQR_line_MHz": 16.3}}}, "ground_state": {"method": "r²SCAN", "program": "dft", "energy_above_hull_meV_per_atom": 35, "magnetic_order": "antiferromagnetic"}, "notes_on_the_results": {"notes": ["Among the atoms of In, Vzz lies along 2 different directions.", "By Löwdin's projections, In's p orbital along the axis of Vzz holds 0.80 electrons, and the two across it 0.70 each on average. These counts move charge from anions to cations, so they compare only between sites with like neighbours, and to about 0.03 electron. In our tests an imbalance of under 0.2 electron followed the gradient poorly.", "At V, Rh1 and Rh2, a coarser mesh of k-points may change the gradient by up to a quarter, or by 0.04 × 10²¹ V/m² where it is small.", "The gradients are those of the magnetic state, whose order, uneven filling of the orbitals or slight distortion can give a site a gradient or an asymmetry that the structure's symmetry forbids. Where it makes a site's atoms differ, the largest is given. Vzz runs from +4.75 to +5.34 at Rh1 and from −4.01 to −1.15 at Rh2. An NQR line leaves out the hyperfine field of that order, which would split it.", "The remaining notes are on the crystal's structure and ground state.", "The crystal's relaxation moved far from the starting structure.", "In its magnetic order, a distortion strains the crystal by up to 0.2% and shifts atoms by up to 0.10 Å, which is averaged out in the structure that is given."]}, "run_times": {"this_property": ["r²SCAN single point with electric field gradients, 2 runs (24 atoms, spin-polarised): 47 s (264 k-points) and 1.7 min (510 k-points) on 16 vCPUs (AMD EPYC).", "r²SCAN single point (24 atoms, 288 k-points, spin-polarised): 81 s on 16 vCPUs (AMD EPYC).", "Together these used 61 vCPU-minutes."]}}